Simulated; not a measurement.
{"formula": "BaSr6", "space_group": "P-1", "property": "phonon-limited electrical resistivity", "method": {"name": "An attempt at harmonic phonons and their coupling to each spin's electrons by linear response in PBEsol, without spin–orbit coupling", "program": "dft", "known_error": "It leaves out magnons and disorder of the spins, and in our tests it gave 0.24 to 0.79 times the measured resistivities of seven magnets that are ordered at 300 K, and Fe's current a polarisation of 21%, against 77% measured in a film (arXiv:2412.20531)."}, "notes": ["It's in PBEsol since we don't run r²SCAN's linear response on magnets."], "caution": "The crystal's structure or ground state is in some doubt; see the notes after the results.", "values": {"resistivity_300K_microohm_cm": null}, "structure": {"cell": {"a": 4.232, "b": 10.355, "c": 10.771, "alpha": 115.09, "beta": 101.32, "gamma": 97.85}, "sites": [["Ba", "1a", 0, 0, 0], ["Sr", "2i", 0.1467, 0.5652, 0.8551], ["Sr", "2i", 0.303, 0.142, 0.7081], ["Sr", "2i", 0.423, 0.7107, 0.5717]], "relaxed_in": "r²SCAN", "starting_structure": "a calculated one from the Alexandria database"}, "ground_state": {"method": "r²SCAN", "program": "dft", "energy_above_hull_meV_per_atom": 1, "magnetic_order": "antiferromagnetic"}, "notes_on_the_results": {"notes": ["No value is given. PBEsol loses its moments, so the response would be of another state than the ground state's. Either state may be the real one.", "The remaining notes are on the crystal's structure and ground state.", "The crystal's relaxation began in space group R-3 with 7 atoms in the primitive cell, and didn't keep that symmetry.", "DFT often gives a metal weak moments that the real one lacks, so this one's may not be real."]}, "run_times": {"this_property": ["PBEsol single point (14 atoms, 12 k-points, spin-polarised): 54 s on 4 vCPUs (Intel Xeon).", "PBEsol relaxation, 4 runs (14 atoms): from 11 s (54 k-points, 5 steps) to 59 s (144 k-points, spin-polarised, 2 steps) on 16 vCPUs, summing to 1.9 min.", "Together these used 33 vCPU-minutes."]}}